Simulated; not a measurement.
{"formula": "NiMn10N8", "space_group": "C2/m", "property": "Bader charges", "method": {"name": "r²SCAN, with Bader's analysis of the density", "program": "our DFT code", "known_error": "In our tests on over 100 crystals, our DFT code's and VASP's mean charges of an element differed by 0.01 e in the median, and by about 0.3 e at most, in perchlorates, where our DFT code's match a calculation with all the electrons."}, "notes": ["Sites are numbered by element in the order of the structure's list, and are given only where an element's atoms differ by 0.05 e or more.", "A Bader charge is not an oxidation state: in a salt it's usually smaller, and in an alloy it also counts how the atoms share the space.", "Our own script averages the atoms' charges, and gives any maximum of the density on a bond between two like atoms of a non-metal or metalloid to those atoms.", "Electrons between the atoms, as in an electride, count as an atom's unless the density has a maximum there.", "The remaining notes are on the crystal's structure and ground state.", "r²SCAN can give a metal moments that are too large, or that the real one lacks, and can choose the wrong order.", "r²SCAN's large moments on Mn made several metals' volumes over 5% too large in our tests."], "values": {"mean_charges_e": {"Ni": 0.57, "Mn": 1.19, "N": -1.56}, "charges_of_unlike_sites_e": {"Mn1": 1.32, "Mn2": 1.31, "Mn3": 0.88, "Mn4": 1.12, "Mn5": 1.32, "N1": -1.52, "N2": -1.54, "N3": -1.59, "N4": -1.59}, "mean_basin_volumes_Å3": {"Ni": 11.0, "Mn": 9.8, "N": 10.2}}, "structure": {"cell": {"a": 14.703, "b": 4.136, "c": 6.535, "beta": 106.16}, "sites": [["Ni", "2a", 0, 0, 0], ["Mn", "4i", 0.0927, 0, 0.4582], ["Mn", "4i", 0.1803, 0, 0.9165], ["Mn", "4i", 0.2731, 0, 0.3564], ["Mn", "4i", 0.3613, 0, 0.8115], ["Mn", "4i", 0.4572, 0, 0.2683], ["N", "4i", 0.0464, 0, 0.7287], ["N", "4i", 0.1364, 0, 0.1943], ["N", "4i", 0.3195, 0, 0.0792], ["N", "4i", 0.4035, 0, 0.5449]], "relaxed_in": "r²SCAN", "starting_structure": "a calculated one from the Alexandria database"}, "ground_state": {"method": "r²SCAN", "program": "our DFT code", "energy_above_hull_meV_per_atom": 55, "magnetic_order": "antiferromagnetic"}, "run_times": {"this_property": ["Our DFT code, r²SCAN single point with Bader charges (38 atoms, 240 k-points, spin-polarised): 3.0 min on 16 vCPUs (Intel Xeon)."]}}